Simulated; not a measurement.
{"property": "formation energy and charge levels of a defect in a 2D semiconductor or insulator", "host": "monolayer SnS₂ (1T)", "formula": "SnS2", "defect": "the atoms of CN on a site of S", "symbol": "CN_S", "series": ["Groups on a site of S, in monolayer SnS₂, with what is put in changing", "Monolayers with CN on the site of an anion, with the host changing"], "method": "Plane-wave PAW DFT in our DFT code, on a free-standing monolayer that repeats only in its plane, with no symmetry and no vibrations. r²SCAN+rVV10 made 84 rough relaxations in a cell of 36 sites at one k-point, from different sites, remade bonds, random moves and net spins, and from the lowest neutral shapes among 120 relaxations in a learned potential. The search had no starts from the learned potential PET-MAD. In 3,051 other cases its starts gave a neutral form over 0.1 eV (4% of a typical gap) below the other first starts' in 1.0%, and such a form of another defect in 2.4%. That test covered only neutral states. r²SCAN+rVV10 relaxed the lowest few at each charge in the main cell of 108 sites at Γ, and HSE06, which has no dispersion here, relaxed the lowest few of those, and each charge's shape at the next. r²SCAN+rVV10 also tried HSE06's lowest. rev-vdW-DF2 relaxed only r²SCAN+rVV10's lowest, or failing that HSE06's. Each of these three functionals has its own lattice, which is held. Forces were brought under 0.025 eV/Å. The charges from −2 to +2 were tried. The screened hybrid is a single point on HSE06's structure. It is r²SCAN with a share of exact exchange that follows the sheet's calculated screening, from 13% at short range to 100% at long range. Spin–orbit coupling is only in the values that name it, which are single points with any moment along the normal. Each listed charge's lowest state in the main cell was tested by our DFT code's search for lower electronic states. A charged cell is corrected to a lone defect by our own form of the dielectric-slab correction (after Komsa and others, Phys. Rev. X 4, 031044), with r²SCAN+rVV10's static polarisabilities and the far atoms' potentials. The large cell has 192 sites.", "lab_check_and_known_error": "This kind missed its lab check for levels, sites and ionisation energies, and passed it for the type of doping. The levels were measured by tunnelling in Mo and W dichalcogenides on substrates, while these sheets are free, and are themselves uncertain by 0.1 to 0.35 eV. With spin–orbit shifts added, HSE06's one-electron levels missed 21 measured depths by 0.30 eV on average (14% of the gap, against a mark of 10%), mostly by being shallower, and ordered 87% of clearly different pairs rightly. Its charge transition levels missed 12 by 0.29 eV (15%), the screened hybrid's by 0.27 (14%), and both ordered only 55% rightly. HSE06 had the measured type of doping in 24 of 26 cases, and the site, shape or spin in 10 of 14, some of them measured on thicker crystals, and two hosts' ionisation energies missed by 3% on average. Before doubtful measurements were set aside those were 25 of 29, 10 of 15 and, for three hosts, 6%. No formation energy was checked against a measurement. In r²SCAN+rVV10, and mostly in Mo and W dichalcogenides, a cell about twice as large moved formation energies and levels by 0.02 eV on average (under 1% of the mean energy or gap), though a shallow carrier's can move by 0.2. In that functional VASP repeated 49 formation energies to 0.02 eV on average (0.7% of their mean size), and 99 levels to under 0.01 eV (0.3% of the gap). In 59 cases from across this kind, a search with three times the starts found an HSE06 state that was over 0.1 eV lower (4% of a typical gap) at 10 of 195 charges, by up to 0.85 eV, though at none in a Mo or W dichalcogenide.", "definitions": "A defect counts as named while its guests stay near their sites and no other atom leaves its own by most of a bond. Other defects of the same atoms, such as swaps, weren't searched in full. Charge transition levels are thermodynamic, between the lowest shapes and spins found at each charge, and include the weakly screened energy of charging a sheet in vacuum. Of the band gaps, only the screened hybrid's and G₀W₀'s have that energy too, so a level just beyond another method's edge (a negative depth) can be inside a free sheet's gap. The screened hybrid's depths can be a few tenths of an eV too large, as its gap is mostly wider than G₀W₀'s and lacks spin–orbit coupling. A substrate or a dielectric would narrow the gap, and make donors and acceptors shallower. A carrier spreads over the cell if its mean weight on the outer half of the atoms is over 60% of that on all. A charge that is only such a carrier isn't counted, and a method that doesn't hold a charge has no value for its levels. A defect that is positive at mid-gap acts as a donor, and one that is negative as an acceptor, while a neutral one may still be a deep trap. There two charges are given where a level lies within 0.1 eV, and a neutral defect's spread carrier counts as given up. The screening length is 2π times the in-plane polarisability. One-electron levels are Kohn–Sham eigenvalues above that method's valence band, aligned by the far atoms with no charge correction. They're among the ten bands on either side of the last filled one, less those that spread over the cell. Without spin or spin–orbit coupling each holds two electrons. HSE06's solid reservoirs have r²SCAN+rVV10's cells, which are scaled to its own minimum unless they hold layers, chains or molecules. In a limit that is rich in one of the host's elements, the monolayer sets the other's, and no further compound is considered. A method in which the monolayer is unstable against its elements has no such limits. Heights count from the bent sheet, and nearest atoms are in Å from the defect's middle, with z along the normal. Moments are Hirshfeld's. A small v is a vacancy.", "notes": ["CN_S(-1) ended with another shape in rev-vdW-DF2 than it started with.", "In r²SCAN+rVV10 the level to the charge +2 lies well inside the valence band, and isn't listed.", "At the charge -2, r²SCAN+rVV10 didn't hold a further electron at the defect.", "In HSE06 the charge -1 is stable over less than 0.15 eV, which is within the method's error."], "host_values": {"lattice_constants_Å": {"HSE06": [3.66], "r²SCAN+rVV10": [3.655], "rev-vdW-DF2": [3.683]}, "bonds_in_HSE06_Å": {"Sn–S": [2.56]}, "band_gap_eV": {"HSE06": 2.52, "screened hybrid": 3.58, "r²SCAN+rVV10": 1.95, "rev-vdW-DF2": 1.48, "r²SCAN+rVV10 with spin–orbit coupling": 1.96, "G₀W₀ from r²SCAN, on HSE06's structure": 3.38}, "valence_band_from_the_vacuum_eV": {"HSE06": -7.44, "screened hybrid": -8.03, "r²SCAN+rVV10": -7.11, "rev-vdW-DF2": -6.95, "r²SCAN+rVV10 with spin–orbit coupling": -7.11}, "static_screening_length_in_r²SCAN+rVV10_Å": 46.2, "carriers_trapped_by_the_perfect_sheet": {"about": "In the same cells and methods, the sheet with no defect was searched for a pair of holes or of electrons that traps itself, from joined atoms and broken bonds, and in HSE06 for a single carrier, from a few distortions. A positive depth means that they are lower trapped than in the band, and a negative one that the state is metastable. No barrier to trapping was calculated, and none of this was checked against a measurement.", "states": [{"carriers": "two holes", "structure_in_HSE06": "Of the host's atoms, these have drawn together: S–S from 3.66 to 2.11 Å. Of the host's atoms, these have drawn apart: S–Sn from 2.56 to 3.73 Å and S–Sn from 2.56 to 3.74 Å. The sheet bends by 0.2 Å across the cell.", "transition": "(+2/0)", "above_the_valence_band_eV": {"HSE06": 0.08, "screened hybrid": 0.51, "r²SCAN+rVV10": -0.37}}]}, "formation_energy_eV_per_formula_unit": {"HSE06": -1.36, "r²SCAN+rVV10": -1.38, "rev-vdW-DF2": -1.11}}, "formation_energy_when_neutral_eV": {"from graphite, N₂ gas and α-S": {"HSE06": 3.51, "r²SCAN+rVV10": 3.26, "rev-vdW-DF2": 2.92, "r²SCAN+rVV10 in the large cell": 3.29}, "on the two limits": "They are lower bounds, since a guest's own compounds with the host's elements may form first, which can raise them by several eV.", "Sn-rich, with C from graphite and N from N₂ gas": {"HSE06": 2.83, "r²SCAN+rVV10": 2.57, "rev-vdW-DF2": 2.37}, "S-rich, with C from graphite and N from N₂ gas": {"HSE06": 3.51, "r²SCAN+rVV10": 3.26, "rev-vdW-DF2": 2.92}}, "charge_with_the_Fermi_level_at_mid_gap": {"HSE06": "+1", "screened hybrid": "+1", "r²SCAN+rVV10": "+1", "rev-vdW-DF2": "+1"}, "charges_stable_within_the_gap": {"HSE06": [1, 0, -1], "screened hybrid": [1, 0, -1]}, "charge_transition_levels": [{"transition": "(+1/0)", "from_the_vacuum_eV": {"HSE06": -5.44, "screened hybrid": -5.52, "r²SCAN+rVV10": -5.62, "rev-vdW-DF2": -5.83, "r²SCAN+rVV10 with spin–orbit coupling": -5.62, "r²SCAN+rVV10 in the large cell": -5.61}, "above_the_valence_band_eV": {"HSE06": 2.0, "screened hybrid": 2.5, "r²SCAN+rVV10": 1.49, "rev-vdW-DF2": 1.12, "r²SCAN+rVV10 with spin–orbit coupling": 1.49, "r²SCAN+rVV10 in the large cell": 1.51}, "below_the_conduction_band_eV": {"HSE06": 0.52, "screened hybrid": 1.08, "r²SCAN+rVV10": 0.46, "rev-vdW-DF2": 0.37, "r²SCAN+rVV10 with spin–orbit coupling": 0.46, "r²SCAN+rVV10 in the large cell": 0.45}}, {"transition": "(0/-1)", "from_the_vacuum_eV": {"HSE06": -4.99, "screened hybrid": -5.03, "r²SCAN+rVV10": -5.12, "rev-vdW-DF2": -5.36, "r²SCAN+rVV10 with spin–orbit coupling": -5.11, "r²SCAN+rVV10 in the large cell": -5.1}, "above_the_valence_band_eV": {"HSE06": 2.45, "screened hybrid": 3.0, "r²SCAN+rVV10": 2.0, "rev-vdW-DF2": 1.59, "r²SCAN+rVV10 with spin–orbit coupling": 2.0, "r²SCAN+rVV10 in the large cell": 2.02}, "below_the_conduction_band_eV": {"HSE06": 0.07, "screened hybrid": 0.58, "r²SCAN+rVV10": -0.04, "rev-vdW-DF2": -0.1, "r²SCAN+rVV10 with spin–orbit coupling": -0.04, "r²SCAN+rVV10 in the large cell": -0.06}}], "agreement_of_the_methods": "HSE06, r²SCAN+rVV10 and rev-vdW-DF2 agree on the sign of the formation energy from the elements, and span 0.59 eV, or 17% of the largest. HSE06, screened hybrid, r²SCAN+rVV10 and rev-vdW-DF2 agree on its charge at mid-gap. From the vacuum, the 4 functionals' (+1/0) levels span 0.39 eV, or 15% of HSE06's gap. From the vacuum, the 4 functionals' (0/-1) levels span 0.37 eV, or 15% of HSE06's gap.", "states": [{"charge": 1, "method": "HSE06", "net_spin_μB": 0, "structure": "One C lies 0.46 Å sideways from a site of S, with 1 N at 1.16 Å and 1 Sn at 2.23 Å. From it, that site's other neighbours are 2 Sn at 3.04 Å. One N lies 0.46 Å outwards and 0.62 Å sideways from a site of S, with 1 C at 1.16 Å.", "Bader_charges_e": ["C +0.68", "N -1.35"], "one_electron_levels_in_the_gap_eV": {"HSE06": [], "r²SCAN+rVV10 with spin–orbit coupling": []}, "charge_correction_eV": 0.59, "nearest_atoms": ["C 0.00 -0.54 1.48", "N 0.00 0.54 1.93", "Sn 0.00 -2.32 0.14", "Sn 2.01 1.07 -0.12", "Sn -2.02 1.07 -0.13", "S 1.86 3.08 1.40", "S -1.87 3.08 1.40", "S 1.86 -3.31 1.53", "S -1.87 -3.31 1.53", "S 1.76 -1.13 -1.31", "S -1.77 -1.13 -1.31", "S 0.00 1.95 -1.38", "S -3.64 -0.04 1.45", "S 3.63 -0.03 1.45"]}, {"charge": 0, "method": "HSE06", "net_spin_μB": 1, "structure": "One C lies 0.21 Å inwards and 0.25 Å sideways from a site of S, with 1 N at 1.18 Å and 2 Sn at 2.39 Å. From it, that site's other neighbours are 1 Sn at 2.89 Å. One N lies 0.55 Å outwards and 0.65 Å sideways from a site of S, with 1 C at 1.18 Å.", "largest_moments_μB": ["N 0.18", "Sn 0.12", "Sn 0.12", "S 0.08", "S 0.06", "S 0.06", "S 0.06"], "Bader_charges_e": ["C +0.50", "N -1.28"], "one_electron_levels_in_the_gap_eV": {"HSE06": ["1.75: up, filled, 53% on S, 28% on Sn, 12% on N, 7% on C", "2.35: down, empty, 59% on S, 32% on Sn, 6% on N"], "r²SCAN+rVV10 with spin–orbit coupling": ["1.50: filled", "1.77: empty"]}, "nearest_atoms": ["C -0.39 -0.23 1.24", "N 0.39 0.23 2.00", "Sn -0.25 -2.26 -0.01", "Sn -2.08 0.91 -0.01", "Sn 1.83 1.06 -0.08", "S 3.52 -0.05 1.43", "S 1.72 3.07 1.43", "S -2.08 -1.20 -1.48", "S 1.65 -1.09 -1.38", "S -0.12 1.98 -1.38", "S -2.08 -3.31 1.47", "S -3.91 -0.15 1.47", "S -1.99 3.05 1.47", "S 1.65 -3.25 1.47"], "next_states_found": [{"higher_by_eV": {"HSE06": 0.08}, "net_spin_μB": 1, "structure": "One C lies 0.45 Å sideways from a site of S, with 1 N at 1.16 Å and 1 Sn at 2.23 Å. From it, that site's other neighbours are 2 Sn at 3.04 Å. One N lies 0.55 Å outwards and 0.58 Å sideways from a site of S, with 1 C at 1.16 Å."}, {"higher_by_eV": {"HSE06": 0.09}, "net_spin_μB": 1, "structure": "One C lies 0.09 Å outwards and 0.54 Å sideways from a site of S, with 1 N at 1.17 Å and 1 Sn at 2.27 Å. From it, that site's other neighbours are 2 Sn at 3.06 Å. One N lies 0.16 Å outwards and 0.63 Å sideways from a site of S, with 1 C at 1.17 Å and 1 Sn at 2.32 Å."}]}, {"charge": -1, "method": "HSE06", "net_spin_μB": 0, "structure": "One C lies 0.26 Å inwards and 0.25 Å sideways from a site of S, with 1 N at 1.18 Å and 2 Sn at 2.34 Å. From it, that site's other neighbours are 1 Sn at 2.82 Å. One N lies 0.33 Å outwards and 0.78 Å sideways from a site of S, with 1 C at 1.18 Å and 1 Sn at 2.35 Å.", "Bader_charges_e": ["C +0.54", "N -1.39"], "one_electron_levels_in_the_gap_eV": {"HSE06": ["1.86: filled, 53% on S, 29% on Sn, 12% on N, 6% on C"], "r²SCAN+rVV10 with spin–orbit coupling": ["1.60 (×2): filled"]}, "charge_correction_eV": 0.59, "nearest_atoms": ["C -0.44 -0.26 1.25", "N 0.44 0.26 1.84", "Sn -2.14 0.85 0.06", "Sn -0.33 -2.28 0.06", "Sn 1.77 1.02 0.05", "S 1.71 3.10 1.50", "S 3.54 -0.07 1.50", "S -2.19 -1.27 -1.46", "S -0.11 1.97 -1.32", "S 1.66 -1.09 -1.32", "S -4.04 -0.22 1.52", "S -2.21 -3.39 1.52", "S -2.03 3.08 1.54", "S 1.66 -3.30 1.54"]}], "lowest_neutral_shapes_of_the_search": [{"method": "r²SCAN+rVV10, roughly, in the small cell", "above_the_lowest_eV": 0.0, "net_spin_μB": 1, "structure": "One C lies 0.24 Å inwards and 0.25 Å sideways from a site of S, with 1 N at 1.18 Å and 2 Sn at 2.38 Å. From it, that site's other neighbours are 1 Sn at 2.86 Å. One N lies 0.53 Å outwards and 0.65 Å sideways from a site of S, with 1 C at 1.18 Å."}, {"method": "r²SCAN+rVV10, roughly, in the small cell", "above_the_lowest_eV": 0.2, "net_spin_μB": 1, "structure": "One C lies 0.10 Å outwards and 0.53 Å sideways from a site of S, with 1 N at 1.19 Å and 1 Sn at 2.29 Å. From it, that site's other neighbours are 2 Sn at 2.97 and 3.09 Å. One N lies 0.06 Å outwards and 0.66 Å sideways from a site of S, with 1 C at 1.19 Å and 1 Sn at 2.25 Å."}, {"method": "r²SCAN+rVV10, roughly, in the small cell", "above_the_lowest_eV": 1.52, "net_spin_μB": 1, "structure": "One C lies 1.75 Å inwards and 1.17 Å sideways from a site of S, with 1 N at 1.27 Å, 1 S at 1.75 Å and 1 Sn at 2.06 Å. From it, that site's other neighbours are 2 Sn at 2.60 and 3.15 Å. One N lies 0.93 Å inwards and 0.52 Å sideways from a site of S, with 1 C at 1.27 Å and 2 Sn at 2.10 and 2.51 Å. Of the host's atoms, these have drawn apart: S–Sn from 2.57 to 3.21 Å."}], "run_times": ["r²SCAN+rVV10 single point in our DFT code (36 atoms): 12 s on 4 vCPUs (AMD EPYC).", "r²SCAN+rVV10 rough relaxations of the search, up to eight in turn, in our DFT code, 16 runs (37 atoms): 65 to 1,261 s each on 4 vCPUs (AMD EPYC 9755).", "relaxations with a learned potential, and not DFT (37 atoms): 4 s on one shared H100.", "r²SCAN+rVV10 single point in our DFT code, 5 runs (108 to 109 atoms): 35 to 169 s each on 16 vCPUs (AMD EPYC, AMD EPYC 9755, Intel Xeon 6975P-C).", "r²SCAN+rVV10 relaxation in our DFT code, 14 runs (109 atoms): 206 to 1,073 s each on 16 vCPUs (AMD EPYC 9755, Intel Xeon 6975P-C, Intel Xeon Platinum 8488C).", "HSE06 single point in our DFT code (108 atoms): 15 s on one H200.", "HSE06 relaxation in our DFT code, 8 runs (109 atoms): 15 to 32 s each on one H100.", "HSE06 search for a lower electronic state in our DFT code, 4 runs (109 atoms): 37 to 51 s each on one H100.", "r²SCAN+rVV10 search for a lower electronic state in our DFT code, 4 runs (109 atoms): 293 to 404 s each on 16 vCPUs (AMD EPYC 9755, Intel Xeon 6975P-C).", "screened hybrid single point in our DFT code (108 atoms): 28 s on one H200.", "screened hybrid single point with a search for a lower electronic state in our DFT code, 3 runs (109 atoms): 51 to 111 s each on one H100.", "rev-vdW-DF2 single point in our DFT code (108 atoms): 37 s on 16 vCPUs (AMD EPYC).", "rev-vdW-DF2 relaxation with a search for a lower electronic state in our DFT code, 3 runs (109 atoms): 174 to 441 s each on 16 vCPUs (AMD EPYC 9755, Intel Xeon 6975P-C).", "r²SCAN+rVV10 spin–orbit single point in our DFT code (108 atoms): 14 s on one H200.", "r²SCAN+rVV10 spin–orbit single point with a search for a lower electronic state in our DFT code, 3 runs (109 atoms): 14 to 34 s each on one H100.", "r²SCAN+rVV10 single point in our DFT code (192 atoms): 12 s on one H100.", "r²SCAN+rVV10 relaxation in our DFT code, 3 runs (193 atoms): 20 to 24 s each on one H100."]}